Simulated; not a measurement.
{"formula": "FeGa3", "space_group": "P4_2/mnm", "property": "surface energy and band edges", "of": {"face": "(1 1 1)", "terminations": ["2 Ga, with Fe at 0.28 Å beneath it as cut", "Ga, with 2 Ga at 0.17 Å beneath it as cut"]}, "method": {"name": "r²SCAN on a slab, with HSE06 for the band edges that are marked so", "program": "dft", "known_error": "In our tests on ten faces, ionisation energies were on average 0.4 eV off in HSE06 and 0.8 in r²SCAN, and up to 1.1 and 1.7 too low (MgO), and seven faces' affinities 0.3 and 0.4 eV off on average, and up to 0.9 and 1.2; the surface energy is untested."}, "notes": ["The slab has no spin, so any moment that Fe would take up at the face is left out.", "The band edges given are the crystal's own.", "The surface stress is rough: in our test on one face of a metal, it went from 0.8 to 1.9 N/m with the mesh and the thickness.", "The cut breaks 20.4 Ga–Ga (2.72 to 3.07 Å), 13.1 Fe–Ga (2.33 to 2.47 Å) and 1.5 Fe–Fe (2.75 Å) bonds per nm², for the two new faces together.", "The slab's two sides differ, so its energy and stress are their means, and any pair of numbers is in the order of the terminations.", "The slab is bare and stoichiometric. A learned potential (PET-OMat) chose its cut and starting positions, from which r²SCAN relaxed it, with its middle held. A reconstruction may have been missed.", "The remaining notes are on the crystal's structure and ground state.", "In an intermetallic compound, boride, carbide or silicide of a transition metal, the gap in r²SCAN can be too wide as well as too narrow."], "caution": "Some of these results are doubtful; see the notes after them.", "values": {"mean_surface_energy_J_per_m2": 1.39, "ionisation_energy_eV": [4.71, 4.77], "electron_affinity_eV": [4.09, 4.16], "ionisation_energy_hse06_eV": [4.74, 4.7], "electron_affinity_hse06_eV": [3.77, 3.73], "work_function_eV": [4.5, 4.56], "mean_tensile_surface_stress_averaged_over_directions_N_per_m": 1.7, "outer_atoms_move_out_from_slab_middle_A": [{"Ga": -0.22}, {"Ga": 0.11}]}, "structure": {"cell": {"a": 6.185, "c": 6.495}, "sites": [["Fe", "4f", 0.157, 0.157, 0], ["Ga", "4c", 0, 0.5, 0], ["Ga", "8j", 0.3447, 0.3447, 0.2637]], "relaxed_in": "r²SCAN", "starting_structure": "a measured one from the Crystallography Open Database", "slab": {"atoms": 80, "thickness_A": 18.1, "surface_cell": {"a": 8.75, "b": 8.97, "gamma": 60.8}}}, "ground_state": {"method": "r²SCAN", "program": "dft", "energy_above_hull_meV_per_atom": 0, "magnetic_order": "none"}, "notes_on_the_results": {"notes": ["The slab has no gap, because its faces have states of their own or charge passes between them. Moments or a larger reconstruction could open a gap and lower the energy.", "HSE06 was run on a mesh that is coarse for a slab with no gap, so its band edges are less sure.", "Another cut of this face gives 1.41 J/m²."]}, "run_times": {"this_property": ["The learned potential PET-OMat, first guess at the structure, which DFT may not use (16 atoms): 9 s on 4 vCPUs (Intel Xeon).", "The learned potential PET-OMat, screening and relaxations of candidate slabs, 3 runs (at most 128 atoms): from 57 s (1 face) to 10 min (13 faces) on 16 vCPUs, summing to 13 min.", "r²SCAN single point, 26 runs: from 24 s (32 atoms, 90 k-points) to 71 min (96 atoms, 49 k-points, cell with vacuum) on 16 vCPUs, summing to 5.0 h.", "r²SCAN single point, 2 runs (16 atoms): 10 s (150 k-points) and 42 s (160 k-points) on 4 vCPUs (AMD EPYC).", "r²SCAN single point, 4 runs (cell with vacuum): from 14 min (96 atoms, 45 k-points) to 2.3 h (160 atoms, 28 k-points) on 32 vCPUs (AMD EPYC), summing to 3.4 h.", "r²SCAN relaxation in a fixed cell, 14 runs (cell with vacuum): from 13 min (48 atoms, 25 k-points, 6 steps) to 1.9 h (96 atoms, 18 k-points, 6 steps) on 16 vCPUs, summing to 9.0 h.", "r²SCAN relaxation in a fixed cell (160 atoms, 15 k-points, cell with vacuum, 6 steps): 64 min on 32 vCPUs (AMD EPYC).", "HSE06 single point with band energies (16 atoms, 54 k-points, bands at 3 k-points): 81 s on 16 vCPUs (AMD EPYC).", "r²SCAN single point with band energies, 2 runs (16 atoms, bands at 1 k-point): 8 s (54 k-points) and 11 s (5×5×5 k-mesh) on 4 vCPUs (AMD EPYC).", "r²SCAN single point with band energies (160 atoms, 28 k-points, bands at 14 k-points, cell with vacuum): 2.4 h on 32 vCPUs (AMD EPYC).", "HSE06 single point (48 atoms, 9 k-points, cell with vacuum): 2.0 h on 16 vCPUs (AMD EPYC).", "HSE06 single point, 3 runs (64 atoms, cell with vacuum): from 90 min (9 k-points) to 2.8 h (8 k-points) on 32 vCPUs (AMD EPYC), summing to 6.8 h.", "HSE06 single point, with its SCF unconverged (64 atoms, 8 k-points, cell with vacuum): 26 min on 32 vCPUs (AMD EPYC).", "Together these used 712 vCPU-hours.", "These runs were for 6 cuts of its faces together."]}}